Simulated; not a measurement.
{"formula": "Zr6Bi2P", "space_group": "P-62m", "property": "phonon-limited electrical resistivity", "method": {"name": "Harmonic phonons and their coupling to the electrons by linear response in PBEsol, with spin–orbit coupling, and then the Boltzmann equation, whose result our own script scales to the converged plasma energy", "program": "dft", "known_error": "In our tests on 16 heavy metals it gave 0.6 to 1.3 times the measured resistivities, and typically 0.85 times."}, "notes": ["Bi and P are ordered here on sites with like surroundings, over which a real sample may mix them at random. The resistivity is the ordered model's. Scattering by disorder is left out, and can far outweigh the phonons', so the disordered alloy's may be many times higher.", "The mesh of phonons stands for a supercell 11 Å wide. The electrons' smearing of 0.4 eV, with which the phonons were calculated, can hide a weak charge-density wave. For the sums over the Fermi surface, the phonons and their coupling were interpolated onto a much denser mesh.", "The resistivity that is given without an axis is the inverse of the conductivity's mean over directions, the mean free path is a mean too, and the plasma energy a root mean square.", "In our tests on 19 superconductors, which were without spin–orbit coupling, λ in PBEsol missed the value inferred from experiment by a factor of 1.4 on average.", "It's in PBEsol since we don't run r²SCAN's linear response with spin–orbit coupling."], "caution": "Some of these results are doubtful; see the notes after them.", "values": {"resistivity_300K_microohm_cm": 150, "resistivity_by_axis_300K_microohm_cm": {"a": 220, "c": 97}, "resistivity_rise_300K_percent_per_K": 0.36, "resistivity_77K_microohm_cm": 26, "resistivity_of_8nm_wire_along_best_of_three_axes_300K_microohm_cm": 110, "current_weighted_mean_free_path_300K_nm": 1.9, "drude_lifetime_300K_fs": 6.6, "electronic_thermal_conductivity_by_wiedemann_franz_300K_W_per_m_K": 4.7, "plasma_energy_eV": 2.2, "plasma_energy_by_axis_eV": {"a": 1.8, "c": 2.8}, "root_mean_square_fermi_speed_1e6_m_per_s": 0.22, "states_of_both_spins_at_fermi_level_per_eV_per_atom": 0.8, "electron_phonon_coupling_lambda": 0.63, "transport_electron_phonon_coupling": 0.63, "phonon_energy_below_which_half_of_the_transport_coupling_lies_meV": 16, "phonon_energy_below_which_half_of_the_resistivity_at_77K_lies_meV": 13}, "structure": {"cell": {"a": 7.711, "c": 3.864}, "sites": [["Zr", "3f", 0.2376, 0, 0], ["Zr", "3g", 0.625, 0, 0.5], ["Bi", "2c", "1/3", "2/3", 0], ["P", "1b", 0, 0, 0.5]], "relaxed_in": "r²SCAN", "starting_structure": "a calculated one from the Open Quantum Materials Database"}, "ground_state": {"method": "r²SCAN", "program": "dft", "energy_above_hull_meV_per_atom": 0, "magnetic_order": "none"}, "notes_on_the_results": {"notes": ["The values aren't for the structure given, but for the one to which it relaxes again in PBEsol without spin–orbit coupling, where its volume is 3.0% smaller.", "In μΩ cm, the resistivity is 1207 times the transport coupling, λ_tr, over the square of the plasma energy in eV, times 0.96 for how fully 300 K excites the phonons, and times 1.00 for the rest: the current favours the states that scatter least, and the bands change within kT of the Fermi level. The rise with temperature and the value at 77 K are by Ziman's formula, which at 77 K lay 10 to 80% above the full Boltzmann equation in our tests.", "The mean free path is so short that a real crystal's resistivity would begin to saturate, below the value given. The wire is a square one along c, the best of three directions at right angles, whose walls scatter every electron diffusely. Wires in other directions may differ: in our two tests on cubic metals, they gave up to 7% more in NiAl, and about twice as much in ReO₃.", "The mean free path isn't scaled to the converged plasma energy, and its convergence with the mesh for the Fermi surface wasn't checked. With an eighth of the points on the mesh for the Fermi surface, the resistivity comes out within 1%, and the wire's differs by under 1%. The full mesh's density of states is within 3% of the converged one. The phonons' own mesh wasn't refined. At q = (0, 0, 0.5) and q = (0.5, 0, 0.5) in the reciprocal axes of the cell that is given, where a distortion would double the primitive cell, the phonons are merely interpolated, so an instability there could be missed."]}, "run_times": {"this_property": ["PBEsol single point, 2 runs (9 atoms): 7 s (54 k-points) and 17 s (637 k-points) on 4 vCPUs (Intel Xeon).", "PBEsol relaxation (9 atoms, 250 k-points, 6 steps): 18 s on 4 vCPUs (Intel Xeon).", "PBEsol+SOC DFPT electron–phonon coupling with its ground state, Boltzmann resistivity and Eliashberg equations (9 atoms, 324 k-points, 12-point q-mesh, 6,144-point fine k- and q-mesh): 32 min on 60 vCPUs (Intel Xeon).", "Together these used 32 vCPU-hours."]}}